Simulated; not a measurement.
{"formula": "Rb2NbBr4Cl2", "space_group": "I4/mmm", "property": "effective masses", "method": {"name": "r²SCAN+rVV10 without spin–orbit coupling or phonons, as the bare bands' conductivity masses, averaged over each edge's carriers at 300 K", "program": "The DFT code and BoltzTraP2 26.3.1", "known_error": "We have no test on magnets or on bands as narrow as its holes', whose masses depend strongly on the functional, and whose real carriers often hop as small polarons."}, "notes": ["A carrier's mass is the harmonic mean over directions.", "The distance to the next band is the least at one k-point, among the states within 0.1 eV of the edge.", "The masses are averaged over magnetic domains.", "The moments are held in their order, which a real crystal may have lost at 300 K. Another order, even of nearly the same energy, can halve or double a heavy mass.", "Values are capped at 50 mₑ. A heavier mass is only rough, and the interpolation's noise can make it far too light.", "The remaining notes are on the crystal's structure and ground state.", "Without a U, the gap in r²SCAN+rVV10 of a compound with moments on an open d shell can be several times too narrow.", "r²SCAN+rVV10 can choose the wrong magnetic order, or give one to a crystal that really has none."], "caution": "Some of these results are doubtful; see the notes after them.", "values": {"electron_mass_mₑ": 1.9, "electron_masses_by_direction_mₑ": {"in the ab plane": 2.2, "along c": 1.4}, "electron_density_of_states_mass_mₑ": 2.8, "effective_density_of_conduction_states_at_300_K_per_cm3": 1.2e+20, "distance_to_the_next_conduction_band_of_its_spin_eV": 0.05, "hole_mass_mₑ": 18, "hole_masses_by_direction_mₑ": {"in the ab plane": 13, "along c": "over 50"}, "hole_density_of_states_mass_mₑ": 9.8, "effective_density_of_valence_states_at_300_K_per_cm3": 7.7e+20, "distance_to_the_next_valence_band_of_its_spin_eV": 1.53}, "structure": {"cell": {"a": 7.587, "c": 9.614}, "sites": [["Rb", "4d", 0, 0.5, 0.25], ["Nb", "2a", 0, 0, 0], ["Br", "8h", 0.2432, 0.2432, 0], ["Cl", "4e", 0, 0, 0.2462]], "relaxed_in": "r²SCAN+rVV10", "starting_structure": "a calculated one from the Alexandria database"}, "ground_state": {"method": "r²SCAN+rVV10", "program": "dft", "energy_above_hull_meV_per_atom": 0, "magnetic_order": "antiferromagnetic"}, "notes_on_the_results": {"notes": ["Holes: 13.4 mₑ in the ab plane and 72 along c, with a harmonic mean of 18.4. Their density-of-states mass, with all bands and valleys, is 9.77 mₑ. At the edge's own wavevector, the next band of its spin lies 1.89 eV lower. Among the states within 0.1 eV of the edge, that vertical distance falls to about 1.53 eV.", "The gap of these bands, 0.52 eV, is well under HSE06's, 1.62, so their edges may be other states than the real ones, or have other shapes.", "The magnetic cell is twice as large as the crystal's primitive cell. That folds the bands, so the next band can be the same one, brought from another wavevector."]}, "run_times": {"this_property": ["r²SCAN+rVV10 single point with band energies, 6 runs (18 atoms, 72 k-points, spin-polarised): from 10 s (bands at 1 k-point) to 2.1 min (bands at 320 k-points) on 16 vCPUs (Intel Xeon), summing to 6.6 min.", "BoltzTraP2, band interpolation and Boltzmann transport (18 atoms, 8 bands, 286 irreducible k-points): 4 s on 4 vCPUs (AMD EPYC).", "Together these used 1.8 vCPU-hours."]}}